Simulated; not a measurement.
{"formula": "Cr3RuRh4", "space_group": "I4/mmm", "property": "orbital make-up of the electronic states", "method": {"name": "r²SCAN, with Löwdin's projections of the states", "program": "our DFT code", "known_error": "In our tests on 61 crystals, our DFT code and VASP agreed within 0.05 eV on a centre and 1 point on a share nine times in ten, but another choice of orbitals often changes a share by 10 to 60% of itself, and typically moves a centre by 0.1 eV, or by 0.3 for an early metal's d and 0.7 for a metal's p."}, "notes": ["Our DFT code projects the states on free atoms' orbitals, made orthogonal by Löwdin's method, and our own script averages over energy, so counts and shares are approximate.", "A shell's centre is the mean energy of the middle 80% of its filled states, over all its element's atoms, and its marks are the means around their 10% and 90% points. Its count includes its share of the bonds, so a formally empty shell has one too.", "Energies are from the Fermi level, and states are counted down to −12 eV, or −17 for Cr 3d. A shell may have gaps between its marks, so its centre is a mean and needn't be a level. Weight in a distant band can pull a mark far out, and the centre too.", "Densities of states are of both spins, and are converged to about 5%, except beside narrow peaks and in dips. Those at the Fermi level are averaged over about 0.1 eV, so beside a steep edge they take in its tail.", "The rest of the states lies in shells that aren't named, such as most elements' outer s, or in no orbital, as between the atoms. Most metals' empty p shells aren't projected on, so their neighbours' counts and shares take in part of that weight.", "The remaining notes are on the crystal's structure and ground state.", "r²SCAN puts the magnetic metals Cr, Fe and Co too low in energy beside many of their compounds, so one that has been made can seem unstable, most of all where that element is among its competing phases.", "r²SCAN can give a metal moments that are too large, or that the real one lacks, and can choose the wrong order.", "r²SCAN's large moments on Cr made several metals' volumes over 5% too large in our tests."], "caution": "The crystal's structure or ground state is in some doubt; see the notes after the results.", "values": {"filled_shells": {"Cr 3d": {"electrons_per_atom": 4.9, "centre_eV": -2.03, "lower_mark_eV": -4.5, "upper_mark_eV": -0.5}, "Ru 4d": {"electrons_per_atom": 7.1, "centre_eV": -3.12, "lower_mark_eV": -5.2, "upper_mark_eV": -0.8}, "Rh 4d": {"electrons_per_atom": 8.2, "centre_eV": -2.97, "lower_mark_eV": -5.0, "upper_mark_eV": -0.8}}, "states_at_the_fermi_level_per_eV_per_atom": 0.75, "mean_states_per_eV_per_atom_in_ranges_from_the_fermi_level": {"−1.5 to 0 eV": 1.34, "−0.3 to 0 eV": 0.91, "0 to 0.3 eV": 0.71, "0 to 1.5 eV": 0.8}, "shares_at_the_fermi_level_percent": {"Rh 4d": 37, "Cr 3d": 35, "Ru 4d": 11, "the rest": 17}, "states_at_the_fermi_level_per_eV_per_atom_of_its_element": {"Cr 3d": 0.71, "Ru 4d": 0.65, "Rh 4d": 0.56}}, "structure": {"cell": {"a": 3.805, "c": 15.028}, "sites": [["Cr", "2a", 0, 0, 0], ["Cr", "4e", 0, 0, 0.2494], ["Ru", "2b", 0, 0, 0.5], ["Rh", "8g", 0, 0.5, 0.1246]], "relaxed_in": "r²SCAN", "starting_structure": "a calculated one from the Alexandria database"}, "ground_state": {"method": "r²SCAN", "program": "our DFT code", "energy_above_hull_meV_per_atom": 14, "magnetic_order": "antiferromagnetic"}, "notes_on_the_results": {"notes": ["Within 1.5 eV of the Fermi level the density of states, per eV and atom and averaged over about 0.1 eV, is highest (1.88) at −0.95 eV. Within 1.5 eV of the Fermi level it is lowest (0.45) at the upper end of that range.", "The remaining notes are on the crystal's structure and ground state.", "The ground state leaves out spin–orbit coupling, which is strong on Ru, and can change or remove the moments, and with them the order and any gap."]}, "run_times": {"this_property": ["Our DFT code, r²SCAN single point with density of states (16 atoms, 243 k-points, 1,445-point k-mesh for the density of states, spin-polarised): 42 s on 16 vCPUs (AMD EPYC)."]}}